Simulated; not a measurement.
{"material": "amorphous Al₀.₅Ga₀.₅O₁.₀₉N₀.₂₇ on Ge", "family": "amorphous insulators on silicon, germanium and other cubic channels", "design": {"channel": "Ge", "host": "Al", "guest": "Ga", "share": 0.5, "nitrogen": 0.2}, "what": "one periodic stack of amorphous Al₀.₅Ga₀.₅O₁.₀₉N₀.₂₇ and Ge(001), with two interfaces", "formula": "Al34Ga34Ge88N22O85", "method": "A stack is periodic, with two abrupt interfaces on Ge(001), and has no native oxide, interlayer, hydrogen or fixed charge. The insulator has just enough extra anions to take the electrons of the faces' cut bonds. The insulator was melted and quenched between the faces by the learned potential PET-MAD, with every mass set to 25 u, under restraints that keep the channel whole, its back bonds free of anions, the anions apart and the film unpolarised. Then r²SCAN relaxed it for up to about eight steps at one k-point, with the channel's inner planes held, and lined up the two sides by the potentials at their atoms. The insulator's edges are medians over 6 cells of the glass alone, which PET-MAD quenched and r²SCAN relaxed. They are from PBE0 with 1/ε∞ of exact exchange, in one snapshot of PET-MAD's zero-point and 300 K vibrations. The channel's edges are HSE06's at r²SCAN's lattice, with the valence edge raised as spin–orbit coupling raises r²SCAN's. The code is our DFT code, but for the channel's lattice and spin–orbit shift and the glass's ε∞, which are VASP's.", "check_against_measurements": {"summary": "This method failed its check, against internal photoemission from one group on 12 channels and photoemission from seven groups on silicon. Between channels, a change in the insulator's conduction edge over the channel's valence edge was 0.68 eV off (root mean square), where 0.5 was allowed and predicting no change gives 0.70. A change of insulator was 0.69 eV off for electrons, against 0.64, and 0.87 for holes, against 0.92. Without silica, both were about twice as far off as predicting no change. Against internal photoemission, the conduction edges of insulators other than silica lay 0.5 eV too low on silicon, on average, and 0.5 eV too high on germanium. Barriers for holes were 0.7 eV too high on average, and Al₂O₃'s and HfO₂'s on silicon 0.9 to 2.3 eV too high. Nine of the alloy channels weren't compared, SiGe among them. The channel's gap, which the barrier for electrons subtracts, is unchecked, as are the density, the permittivity and the bonds.", "properties": {}}, "caveats": ["The potential feels no long-range field, and it sets where the ions near the interface end up, and so the interface's dipole. Melting eight pairs again in r²SCAN moved their mean barriers by up to 0.7 eV, and the standard errors leave that out.", "A stack has a gap if r²SCAN gives it over 0.3 eV at its one k-point. The others are averaged in, and the mean is unsound if they are the majority.", "By our own rule, a cell is partly crystallised if its cations' strongest Bragg peak is over half a perfect crystal's. Glassy ones have 0.15 to 0.4 of it, and some lie between.", "The hybrid's gaps of these glasses can miss those of real films by about 2 eV either way. Silica's is 9.9 eV against a measured 8.9 (Afanas'ev and Stesmans, 2000)."], "against_photoemission": "This very pair wasn't compared. In the check's Al₂O₃ on Ge, the insulator's conduction edge over the channel's valence edge is 0.58 eV above one group's measured value, and the barrier for holes is 0.48 eV above what follows from that group's gap of the insulator. Nitrogen moves the valence edge, and this design may miss by another amount.", "this_stack": {"electron_barrier_ev": 1.333, "hole_barrier_ev": 2.911, "r2scan_gap_at_one_k_point_ev": 0.545}, "mean_of_all_stacks": {"electron_barrier_ev": 0.91, "hole_barrier_ev": 3.332, "percent_with_a_gap": 70.0}, "partly_crystallised": false, "strongest_bragg_peak_of_the_cations": 0.207, "mean_atom_of_the_channel_faces": {"bonds_to_insulator_anions": 2.062, "bonds_to_insulator_cations": 0.125, "bonds_along_the_face": 0.0, "share_with_under_four_bonds": 0.062}, "largest_force_left_ev_angstrom": 0.06, "quench_ps": 14.7, "structure_from_learned_potential": {"lattice_angstrom": [[11.361, 0.0, 0.0], [0.0, 11.361, 0.0], [0.0, 0.0, 32.627]], "sites_fractional": [["Ge", 0.0197, 0.0242, 0.4308], ["Ge", 0.2173, 0.2362, 0.4322], ["Ge", 0.0152, 0.5368, 0.4293], ["Ge", 0.2322, 0.7475, 0.4311], ["Ge", 0.5171, 0.0006, 0.444], ["Ge", 0.7634, 0.221, 0.4544], ["Ge", 0.5045, 0.5069, 0.4382], ["Ge", 0.7327, 0.7118, 0.4419], ["Ge", 0.1194, 0.3819, 0.3884], ["Ge", 0.381, 0.1244, 0.3975], ["Ge", 0.1283, 0.886, 0.3874], ["Ge", 0.367, 0.6172, 0.3927], ["Ge", 0.632, 0.3605, 0.3999], ["Ge", 0.8681, 0.1296, 0.3927], ["Ge", 0.6277, 0.8644, 0.3983], ["Ge", 0.8666, 0.6329, 0.3886], ["Ge", 0.9932, 0.2508, 0.3479], ["Ge", 0.26, 0.0071, 0.3483], ["Ge", 0.0001, 0.7548, 0.3476], ["Ge", 0.2508, 0.4977, 0.3466], ["Ge", 0.5031, 0.2509, 0.3517], ["Ge", 0.7471, 0.9955, 0.351], ["Ge", 0.4977, 0.7482, 0.3513], ["Ge", 0.7439, 0.4922, 0.3504], ["Ge", 0.125, 0.125, 0.3047], ["Ge", 0.375, 0.375, 0.3047], ["Ge", 0.125, 0.625, 0.3047], ["Ge", 0.375, 0.875, 0.3047], ["Ge", 0.625, 0.125, 0.3047], ["Ge", 0.875, 0.375, 0.3047], ["Ge", 0.625, 0.625, 0.3047], ["Ge", 0.875, 0.875, 0.3047], ["Ge", 0.0, 0.0, 0.2612], ["Ge", 0.25, 0.25, 0.2612], ["Ge", 0.0, 0.5, 0.2612], ["Ge", 0.25, 0.75, 0.2612], ["Ge", 0.5, 0.0, 0.2612], ["Ge", 0.75, 0.25, 0.2612], ["Ge", 0.5, 0.5, 0.2612], ["Ge", 0.75, 0.75, 0.2612], ["Ge", 0.125, 0.375, 0.2176], ["Ge", 0.375, 0.125, 0.2176], ["Ge", 0.125, 0.875, 0.2176], ["Ge", 0.375, 0.625, 0.2176], ["Ge", 0.625, 0.375, 0.2176], ["Ge", 0.875, 0.125, 0.2176], ["Ge", 0.625, 0.875, 0.2176], ["Ge", 0.875, 0.625, 0.2176], ["Ge", 0.0, 0.25, 0.1741], ["Ge", 0.25, 0.0, 0.1741], ["Ge", 0.0, 0.75, 0.1741], ["Ge", 0.25, 0.5, 0.1741], ["Ge", 0.5, 0.25, 0.1741], ["Ge", 0.75, 0.0, 0.1741], ["Ge", 0.5, 0.75, 0.1741], ["Ge", 0.75, 0.5, 0.1741], ["Ge", 0.125, 0.125, 0.1306], ["Ge", 0.375, 0.375, 0.1306], ["Ge", 0.125, 0.625, 0.1306], ["Ge", 0.375, 0.875, 0.1306], ["Ge", 0.625, 0.125, 0.1306], ["Ge", 0.875, 0.375, 0.1306], ["Ge", 0.625, 0.625, 0.1306], ["Ge", 0.875, 0.875, 0.1306], ["Ge", 0.9993, 0.0047, 0.0887], ["Ge", 0.2379, 0.2626, 0.0875], ["Ge", 0.0013, 0.4979, 0.0868], ["Ge", 0.2626, 0.7458, 0.0873], ["Ge", 0.5039, 0.9993, 0.0848], ["Ge", 0.7519, 0.2497, 0.0847], ["Ge", 0.5033, 0.5006, 0.0824], ["Ge", 0.7476, 0.7523, 0.088], ["Ge", 0.1216, 0.3856, 0.0383], ["Ge", 0.3729, 0.142, 0.049], ["Ge", 0.1362, 0.8807, 0.0509], ["Ge", 0.3896, 0.641, 0.0369], ["Ge", 0.6358, 0.3752, 0.0375], ["Ge", 0.8846, 0.128, 0.0421], ["Ge", 0.6389, 0.8753, 0.0399], ["Ge", 0.8831, 0.633, 0.0474], ["Ge", 0.0061, 0.2458, 0.993], ["Ge", 0.2177, 0.0431, 0.012], ["Ge", 0.0167, 0.7573, 0.009], ["Ge", 0.2229, 0.5503, 0.9994], ["Ge", 0.4968, 0.2438, 0.0], ["Ge", 0.8133, 0.9631, 0.999], ["Ge", 0.534, 0.7558, 0.9849], ["Ge", 0.759, 0.5281, 0.998], ["Al", 0.1653, 0.7729, 0.6409], ["Ga", 0.8581, 0.5519, 0.5068], ["O", 0.9673, 0.938, 0.4711], ["O", 0.1001, 0.0136, 0.6933], ["Ga", 0.4021, 0.8294, 0.765], ["O", 0.808, 0.1285, 0.8746], ["Al", 0.1959, 0.5079, 0.7251], ["N", 0.1921, 0.6744, 0.8579], ["N", 0.7322, 0.5042, 0.5411], ["O", 0.6803, 0.294, 0.4971], ["O", 0.6369, 0.1152, 0.793], ["Al", 0.3175, 0.2085, 0.8663], ["Al", 0.9321, 0.1842, 0.5349], ["Ga", 0.2315, 0.8347, 0.8696], ["O", 0.0537, 0.4668, 0.6996], ["O", 0.1412, 0.8242, 0.9183], ["O", 0.2219, 0.3407, 0.4765], ["O", 0.1025, 0.3789, 0.6229], ["Ga", 0.7131, 0.8105, 0.539], ["O", 0.2784, 0.0933, 0.8995], ["O", 0.2626, 0.5187, 0.9452], ["O", 0.0084, 0.0165, 0.8275], ["N", 0.3306, 0.452, 0.8133], ["N", 0.9773, 0.7841, 0.7641], ["Al", 0.661, 0.8034, 0.7278], ["N", 0.3468, 0.7327, 0.5521], ["N", 0.7084, 0.7185, 0.7717], ["N", 0.5114, 0.6218, 0.644], ["Al", 0.1505, 0.1416, 0.9242], ["O", 0.8327, 0.4196, 0.8588], ["N", 0.9944, 0.2291, 0.7009], ["Al", 0.923, 0.408, 0.8126], ["O", 0.4636, 0.9572, 0.791], ["Ga", 0.9092, 0.4391, 0.9158], ["N", 0.8234, 0.7246, 0.493], ["O", 0.8078, 0.9152, 0.8296], ["Ga", 0.2913, 0.6085, 0.8147], ["O", 0.4329, 0.2183, 0.4813], ["Ga", 0.3711, 0.671, 0.6068], ["O", 0.0612, 0.7953, 0.5364], ["Ga", 0.6015, 0.5742, 0.5127], ["O", 0.9288, 0.7935, 0.6083], ["O", 0.0548, 0.2838, 0.5429], ["Al", 0.1676, 0.029, 0.6456], ["Ga", 0.0087, 0.9004, 0.5775], ["O", 0.8983, 0.5052, 0.7712], ["Al", 0.3061, 0.3733, 0.9305], ["O", 0.9542, 0.0491, 0.564], ["O", 0.2491, 0.8557, 0.7411], ["Ga", 0.6955, 0.9589, 0.6673], ["O", 0.3092, 0.0133, 0.6728], ["Al", 0.1903, 0.3722, 0.8093], ["O", 0.1227, 0.1266, 0.453], ["O", 0.5012, 0.7712, 0.7224], ["O", 0.1785, 0.5268, 0.5309], ["O", 0.705, 0.7159, 0.5883], ["O", 0.1836, 0.628, 0.7602], ["Ga", 0.4971, 0.4538, 0.6242], ["O", 0.2737, 0.2508, 0.6866], ["N", 0.9168, 0.2953, 0.9471], ["Al", 0.0124, 0.094, 0.7303], ["Al", 0.5672, 0.1829, 0.5021], ["Ga", 0.8403, 0.2015, 0.6751], ["Ga", 0.7309, 0.4453, 0.6514], ["O", 0.1942, 0.223, 0.8312], ["O", 0.1349, 0.9108, 0.6145], ["N", 0.5689, 0.006, 0.8833], ["O", 0.6077, 0.4696, 0.9005], ["O", 0.9021, 0.8676, 0.8946], ["Ga", 0.9783, 0.4632, 0.6486], ["Al", 0.4718, 0.1223, 0.7803], ["O", 0.5671, 0.8888, 0.9535], ["Ga", 0.5458, 0.8308, 0.8995], ["O", 0.3946, 0.3275, 0.8882], ["O", 0.5566, 0.2269, 0.5545], ["Ga", 0.3985, 0.1718, 0.6613], ["O", 0.6549, 0.641, 0.9811], ["O", 0.6404, 0.1014, 0.4622], ["Al", 0.5422, 0.3229, 0.9084], ["Ga", 0.1228, 0.2698, 0.6667], ["Ga", 0.4259, 0.8213, 0.5126], ["O", 0.4292, 0.3024, 0.6261], ["O", 0.8565, 0.3441, 0.6488], ["O", 0.3952, 0.8427, 0.8765], ["O", 0.5044, 0.6884, 0.9333], ["O", 0.5326, 0.147, 0.6874], ["Ga", 0.8914, 0.7363, 0.6593], ["Al", 0.2351, 0.0078, 0.7272], ["O", 0.7325, 0.2133, 0.7207], ["O", 0.091, 0.6805, 0.4549], ["Al", 0.1162, 0.7566, 0.7383], ["O", 0.1805, 0.2936, 0.9204], ["N", 0.1156, 0.6583, 0.9808], ["Ga", 0.7929, 0.0661, 0.5875], ["O", 0.6146, 0.28, 0.8587], ["O", 0.4821, 0.9704, 0.4965], ["O", 0.3377, 0.1093, 0.7486], ["O", 0.6829, 0.7265, 0.8868], ["Al", 0.6748, 0.4205, 0.8533], ["N", 0.1822, 0.3602, 0.7525], ["N", 0.7374, 0.788, 0.6756], ["O", 0.244, 0.9587, 0.833], ["O", 0.6064, 0.4045, 0.6831], ["Ga", 0.5778, 0.6327, 0.7854], ["O", 0.4069, 0.074, 0.609], ["Ga", 0.9824, 0.787, 0.4862], ["Al", 0.468, 0.4251, 0.7851], ["Al", 0.6925, 0.336, 0.5547], ["O", 0.5568, 0.8877, 0.6384], ["Ga", 0.9258, 0.9177, 0.7895], ["Al", 0.6253, 0.7416, 0.6355], ["O", 0.7925, 0.529, 0.9429], ["O", 0.9545, 0.2853, 0.7835], ["O", 0.441, 0.3392, 0.96], ["O", 0.6675, 0.9619, 0.7249], ["O", 0.9454, 0.5825, 0.5571], ["N", 0.7905, 0.0714, 0.644], ["Al", 0.8097, 0.5985, 0.5847], ["Ga", 0.0913, 0.4059, 0.5048], ["O", 0.8934, 0.6701, 0.838], ["O", 0.3005, 0.2727, 0.5571], ["O", 0.7594, 0.0406, 0.9536], ["N", 0.8516, 0.5712, 0.64], ["Al", 0.4272, 0.2101, 0.583], ["O", 0.5151, 0.099, 0.9824], ["O", 0.0239, 0.0502, 0.909], ["Ga", 0.8654, 0.664, 0.7775], ["N", 0.9379, 0.8721, 0.9795], ["O", 0.8052, 0.2245, 0.5647], ["Al", 0.8103, 0.7855, 0.8615], ["O", 0.1536, 0.1633, 0.6204], ["O", 0.6448, 0.4055, 0.6034], ["O", 0.4236, 0.7042, 0.8012], ["Ga", 0.4496, 0.615, 0.6997], ["Al", 0.0107, 0.9039, 0.9302], ["O", 0.4188, 0.1451, 0.8316], ["Al", 0.9074, 0.0097, 0.8679], ["Al", 0.7309, 0.0832, 0.7517], ["Al", 0.5974, 0.0482, 0.9404], ["O", 0.3235, 0.8019, 0.6411], ["N", 0.4471, 0.489, 0.4969], ["Ga", 0.3635, 0.339, 0.5064], ["N", 0.9633, 0.4639, 0.4753], ["O", 0.6387, 0.219, 0.9331], ["O", 0.3343, 0.8052, 0.4652], ["N", 0.6358, 0.5892, 0.4553], ["O", 0.3038, 0.5527, 0.6908], ["O", 0.4981, 0.5387, 0.7469], ["Ga", 0.4206, 0.9854, 0.849], ["O", 0.1282, 0.0679, 0.7639], ["N", 0.1222, 0.1297, 0.9807], ["Al", 0.4088, 0.9349, 0.6381], ["O", 0.5974, 0.4867, 0.8132], ["O", 0.5778, 0.7428, 0.5173], ["O", 0.0696, 0.7476, 0.6835], ["N", 0.4734, 0.2864, 0.7555], ["Al", 0.6442, 0.6077, 0.9241], ["O", 0.3876, 0.5129, 0.5847], ["Al", 0.0152, 0.3534, 0.7398], ["Al", 0.3117, 0.2643, 0.7396], ["Al", 0.1598, 0.2806, 0.5835], ["Ga", 0.0961, 0.6464, 0.5603], ["Ga", 0.0405, 0.6079, 0.8497], ["Ga", 0.3411, 0.5772, 0.5329], ["Ga", 0.8009, 0.1893, 0.9284], ["Al", 0.5857, 0.2743, 0.7123], ["O", 0.8892, 0.1856, 0.4841], ["Ga", 0.1504, 0.646, 0.9232], ["O", 0.0179, 0.5563, 0.9045], ["O", 0.1698, 0.6506, 0.6093], ["O", 0.8813, 0.0395, 0.7521], ["O", 0.0664, 0.4547, 0.8296], ["Al", 0.1486, 0.074, 0.8171], ["O", 0.7214, 0.9619, 0.5533], ["Ga", 0.6527, 0.1193, 0.8509]]}, "structure_after_r2scan": {"lattice_angstrom": [[11.361, 0.0, 0.0], [0.0, 11.361, 0.0], [0.0, 0.0, 32.627]], "sites_fractional": [["Ge", 0.0213, 0.0189, 0.4299], ["Ge", 0.2161, 0.2322, 0.4307], ["Ge", 0.013, 0.5312, 0.428], ["Ge", 0.2305, 0.7408, 0.4298], ["Ge", 0.516, 0.9979, 0.4426], ["Ge", 0.7606, 0.2186, 0.452], ["Ge", 0.5038, 0.5038, 0.4368], ["Ge", 0.7316, 0.7069, 0.4406], ["Ge", 0.1203, 0.3795, 0.3876], ["Ge", 0.3812, 0.1236, 0.3975], ["Ge", 0.1303, 0.8833, 0.3871], ["Ge", 0.3666, 0.6145, 0.392], ["Ge", 0.6301, 0.3578, 0.4002], ["Ge", 0.8689, 0.1242, 0.3929], ["Ge", 0.6264, 0.8616, 0.3983], ["Ge", 0.8665, 0.6296, 0.388], ["Ge", 0.9915, 0.2485, 0.3477], ["Ge", 0.2599, 0.0068, 0.3476], ["Ge", 0.0001, 0.7536, 0.3473], ["Ge", 0.2503, 0.4966, 0.3456], ["Ge", 0.5027, 0.2498, 0.3507], ["Ge", 0.7456, 0.9938, 0.3503], ["Ge", 0.4966, 0.7472, 0.3504], ["Ge", 0.7413, 0.4907, 0.3497], ["Ge", 0.125, 0.125, 0.3047], ["Ge", 0.375, 0.375, 0.3047], ["Ge", 0.125, 0.625, 0.3047], ["Ge", 0.375, 0.875, 0.3047], ["Ge", 0.625, 0.125, 0.3047], ["Ge", 0.875, 0.375, 0.3047], ["Ge", 0.625, 0.625, 0.3047], ["Ge", 0.875, 0.875, 0.3047], ["Ge", 0.0, 0.0, 0.2612], ["Ge", 0.25, 0.25, 0.2612], ["Ge", 0.0, 0.5, 0.2612], ["Ge", 0.25, 0.75, 0.2612], ["Ge", 0.5, 0.0, 0.2612], ["Ge", 0.75, 0.25, 0.2612], ["Ge", 0.5, 0.5, 0.2612], ["Ge", 0.75, 0.75, 0.2612], ["Ge", 0.125, 0.375, 0.2176], ["Ge", 0.375, 0.125, 0.2176], ["Ge", 0.125, 0.875, 0.2176], ["Ge", 0.375, 0.625, 0.2176], ["Ge", 0.625, 0.375, 0.2176], ["Ge", 0.875, 0.125, 0.2176], ["Ge", 0.625, 0.875, 0.2176], ["Ge", 0.875, 0.625, 0.2176], ["Ge", 0.0, 0.25, 0.1741], ["Ge", 0.25, 0.0, 0.1741], ["Ge", 0.0, 0.75, 0.1741], ["Ge", 0.25, 0.5, 0.1741], ["Ge", 0.5, 0.25, 0.1741], ["Ge", 0.75, 0.0, 0.1741], ["Ge", 0.5, 0.75, 0.1741], ["Ge", 0.75, 0.5, 0.1741], ["Ge", 0.125, 0.125, 0.1306], ["Ge", 0.375, 0.375, 0.1306], ["Ge", 0.125, 0.625, 0.1306], ["Ge", 0.375, 0.875, 0.1306], ["Ge", 0.625, 0.125, 0.1306], ["Ge", 0.875, 0.375, 0.1306], ["Ge", 0.625, 0.625, 0.1306], ["Ge", 0.875, 0.875, 0.1306], ["Ge", 0.9995, 0.0052, 0.0883], ["Ge", 0.2367, 0.2614, 0.0873], ["Ge", 0.0006, 0.497, 0.0868], ["Ge", 0.2622, 0.7455, 0.0875], ["Ge", 0.5037, 0.9986, 0.0851], ["Ge", 0.7507, 0.2487, 0.0849], ["Ge", 0.502, 0.4999, 0.0822], ["Ge", 0.7461, 0.7515, 0.0878], ["Ge", 0.1169, 0.3809, 0.037], ["Ge", 0.37, 0.1372, 0.0487], ["Ge", 0.1323, 0.8744, 0.0504], ["Ge", 0.3833, 0.6361, 0.0362], ["Ge", 0.6316, 0.3708, 0.037], ["Ge", 0.8794, 0.1242, 0.0417], ["Ge", 0.634, 0.8717, 0.0392], ["Ge", 0.8792, 0.6296, 0.0473], ["Ge", 1.0, 0.2398, 0.9928], ["Ge", 0.2102, 0.0415, 0.0132], ["Ge", 0.0095, 0.7537, 0.0086], ["Ge", 0.2158, 0.5469, 0.9992], ["Ge", 0.4918, 0.239, 0.9992], ["Ge", 0.8066, 0.9589, 0.9993], ["Ge", 0.5276, 0.7486, 0.9856], ["Ge", 0.7538, 0.524, 0.9981], ["Al", 0.1597, 0.7626, 0.6401], ["Ga", 0.8568, 0.547, 0.5054], ["O", 0.971, 0.9341, 0.4711], ["O", 0.0973, 0.9996, 0.6911], ["Ga", 0.395, 0.8191, 0.7638], ["O", 0.7978, 0.1232, 0.8745], ["Al", 0.1886, 0.4986, 0.7247], ["N", 0.1843, 0.6655, 0.8578], ["N", 0.7319, 0.4973, 0.5401], ["O", 0.6784, 0.2921, 0.4958], ["O", 0.6301, 0.1066, 0.7919], ["Al", 0.3113, 0.1993, 0.8644], ["Al", 0.9299, 0.1771, 0.533], ["Ga", 0.2224, 0.8266, 0.8692], ["O", 0.0458, 0.4539, 0.6997], ["O", 0.1302, 0.8184, 0.9173], ["O", 0.2209, 0.3365, 0.4752], ["O", 0.0973, 0.3684, 0.6218], ["Ga", 0.7127, 0.8021, 0.5375], ["O", 0.2672, 0.0914, 0.8992], ["O", 0.2558, 0.5138, 0.9451], ["O", 0.9994, 0.012, 0.8269], ["N", 0.3229, 0.4433, 0.8123], ["N", 0.9694, 0.779, 0.7634], ["Al", 0.6523, 0.7967, 0.7267], ["N", 0.3496, 0.7255, 0.5527], ["N", 0.6975, 0.7163, 0.7717], ["N", 0.5063, 0.6121, 0.6431], ["Al", 0.1402, 0.1382, 0.9244], ["O", 0.8246, 0.4111, 0.8585], ["N", 0.9913, 0.213, 0.6988], ["Al", 0.912, 0.4047, 0.8107], ["O", 0.457, 0.9473, 0.7899], ["Ga", 0.9016, 0.4302, 0.9153], ["N", 0.8223, 0.7197, 0.492], ["O", 0.7996, 0.9102, 0.8294], ["Ga", 0.2838, 0.5998, 0.8147], ["O", 0.431, 0.2136, 0.4799], ["Ga", 0.367, 0.6607, 0.6067], ["O", 0.0585, 0.7869, 0.5351], ["Ga", 0.6015, 0.5673, 0.5113], ["O", 0.9248, 0.7875, 0.6076], ["O", 0.0531, 0.2766, 0.5413], ["Al", 0.166, 0.0185, 0.6436], ["Ga", 0.0053, 0.8921, 0.5759], ["O", 0.8745, 0.5067, 0.7736], ["Al", 0.2958, 0.3667, 0.9308], ["O", 0.9514, 0.0415, 0.5624], ["O", 0.2423, 0.845, 0.7403], ["Ga", 0.6897, 0.9496, 0.6655], ["O", 0.3065, 0.0036, 0.6715], ["Al", 0.1825, 0.3644, 0.8082], ["O", 0.1235, 0.1226, 0.4519], ["O", 0.4933, 0.7629, 0.7209], ["O", 0.1775, 0.5219, 0.529], ["O", 0.7023, 0.7073, 0.5873], ["O", 0.1731, 0.618, 0.7598], ["Ga", 0.4928, 0.4441, 0.6227], ["O", 0.2686, 0.2403, 0.685], ["N", 0.9073, 0.2877, 0.9474], ["Al", 0.0063, 0.0758, 0.7273], ["Al", 0.5662, 0.1824, 0.5003], ["Ga", 0.8341, 0.1918, 0.6742], ["Ga", 0.7258, 0.4359, 0.6496], ["O", 0.1865, 0.2146, 0.8299], ["O", 0.132, 0.9005, 0.6128], ["N", 0.5601, 0.9983, 0.8828], ["O", 0.599, 0.4629, 0.9004], ["O", 0.8908, 0.8664, 0.8951], ["Ga", 0.9731, 0.4528, 0.6482], ["Al", 0.4657, 0.1131, 0.779], ["O", 0.5567, 0.8823, 0.9537], ["Ga", 0.536, 0.8224, 0.9001], ["O", 0.3824, 0.319, 0.8881], ["O", 0.5549, 0.219, 0.5531], ["Ga", 0.3941, 0.1622, 0.6594], ["O", 0.6495, 0.6354, 0.9812], ["O", 0.6377, 0.0976, 0.4612], ["Al", 0.5314, 0.317, 0.9082], ["Ga", 0.1182, 0.2573, 0.6644], ["Ga", 0.4249, 0.8128, 0.512], ["O", 0.4256, 0.2921, 0.6244], ["O", 0.8514, 0.3346, 0.6485], ["O", 0.3863, 0.8346, 0.8764], ["O", 0.4968, 0.6805, 0.934], ["O", 0.5275, 0.14, 0.686], ["Ga", 0.885, 0.727, 0.6578], ["Al", 0.2302, 0.9967, 0.726], ["O", 0.7265, 0.2051, 0.7195], ["O", 0.0868, 0.6758, 0.4521], ["Al", 0.1076, 0.7467, 0.7377], ["O", 0.166, 0.2912, 0.9242], ["N", 0.1076, 0.6531, 0.9801], ["Ga", 0.7905, 0.0594, 0.5859], ["O", 0.604, 0.2733, 0.8582], ["O", 0.477, 0.9604, 0.4938], ["O", 0.3317, 0.0992, 0.7473], ["O", 0.6753, 0.7205, 0.8873], ["Al", 0.6663, 0.4134, 0.8532], ["N", 0.1783, 0.348, 0.7514], ["N", 0.7311, 0.779, 0.6746], ["O", 0.2357, 0.9507, 0.8325], ["O", 0.5997, 0.3963, 0.6811], ["Ga", 0.5708, 0.6246, 0.7849], ["O", 0.4025, 0.0639, 0.6071], ["Ga", 0.9813, 0.7813, 0.4844], ["Al", 0.461, 0.4171, 0.7842], ["Al", 0.6914, 0.33, 0.5529], ["O", 0.5515, 0.8781, 0.6366], ["Ga", 0.9177, 0.9113, 0.7895], ["Al", 0.6201, 0.732, 0.6341], ["O", 0.7854, 0.5208, 0.9429], ["O", 0.9443, 0.2831, 0.7812], ["O", 0.4329, 0.3336, 0.9595], ["O", 0.6598, 0.9551, 0.7229], ["O", 0.9436, 0.5756, 0.5562], ["N", 0.7853, 0.0624, 0.6425], ["Al", 0.8079, 0.5905, 0.5836], ["Ga", 0.0903, 0.3995, 0.5033], ["O", 0.8881, 0.6704, 0.8389], ["O", 0.2982, 0.2646, 0.5556], ["O", 0.7496, 0.0348, 0.9539], ["N", 0.8475, 0.5615, 0.6389], ["Al", 0.4248, 0.2004, 0.5811], ["O", 0.5061, 0.0936, 0.9816], ["O", 0.014, 0.0474, 0.9086], ["Ga", 0.8542, 0.6637, 0.7784], ["N", 0.9304, 0.8686, 0.9793], ["O", 0.8035, 0.2178, 0.5632], ["Al", 0.8017, 0.7821, 0.8622], ["O", 0.1518, 0.153, 0.6183], ["O", 0.6411, 0.3977, 0.6015], ["O", 0.4148, 0.6953, 0.8003], ["Ga", 0.4436, 0.6058, 0.6986], ["Al", 0.0021, 0.9009, 0.9299], ["O", 0.4122, 0.1351, 0.8303], ["Al", 0.8986, 0.0062, 0.8676], ["Al", 0.7236, 0.075, 0.7503], ["Al", 0.5884, 0.0396, 0.9401], ["O", 0.318, 0.7924, 0.6406], ["N", 0.4462, 0.484, 0.4958], ["Ga", 0.3621, 0.3342, 0.5051], ["N", 0.9629, 0.4593, 0.4744], ["O", 0.629, 0.2138, 0.9329], ["O", 0.3261, 0.7822, 0.4681], ["N", 0.6384, 0.5813, 0.454], ["O", 0.2968, 0.5443, 0.6907], ["O", 0.4929, 0.5302, 0.7459], ["Ga", 0.4149, 0.9743, 0.8473], ["O", 0.1205, 0.0559, 0.7623], ["N", 0.1115, 0.119, 0.9809], ["Al", 0.4039, 0.9247, 0.6363], ["O", 0.5883, 0.4794, 0.8131], ["O", 0.5769, 0.7355, 0.516], ["O", 0.063, 0.7365, 0.6825], ["N", 0.4676, 0.2777, 0.7546], ["Al", 0.6368, 0.6009, 0.9244], ["O", 0.3832, 0.5035, 0.5835], ["Al", 0.0165, 0.3323, 0.7378], ["Al", 0.3079, 0.2542, 0.7379], ["Al", 0.1574, 0.2724, 0.5819], ["Ga", 0.0944, 0.6387, 0.5589], ["Ga", 0.0322, 0.5995, 0.8492], ["Ga", 0.3404, 0.5719, 0.5318], ["Ga", 0.7909, 0.1826, 0.9288], ["Al", 0.5797, 0.2671, 0.7111], ["O", 0.8863, 0.1839, 0.4824], ["Ga", 0.1418, 0.6381, 0.9226], ["O", 0.0102, 0.5473, 0.9039], ["O", 0.1663, 0.641, 0.6083], ["O", 0.874, 0.0302, 0.7504], ["O", 0.0574, 0.4481, 0.8274], ["Al", 0.1403, 0.0653, 0.8158], ["O", 0.7181, 0.9527, 0.5529], ["Ga", 0.6434, 0.1126, 0.8504]]}, "definitions": "The barrier for holes is the channel's valence edge less the insulator's, and that for electrons is the insulator's conduction edge less the channel's. By our own rule, the glass's valence edge passes over one filled level for every 20 anions, which in oxides usually puts it 0.2 to 0.7 eV under the highest, and with nitrogen can put it further. Its conduction edge passes over up to as many empty levels that are spread over fewer than ten atoms.", "run_times": ["r²SCAN and HSE06 on the channel's crystal in our DFT code (8 atoms): 44 s on 16 vCPUs (Intel Xeon).", "melt, quench and vibrations of the glass with PET-MAD, 6 runs (128 atoms): 2,276 to 3,330 s each on 4 vCPUs (AMD EPYC).", "r²SCAN relaxation of the glass in our DFT code, 6 runs (128 atoms): 139 to 602 s each on 16 vCPUs (AMD EPYC, Intel Xeon).", "levels of the glass in our DFT code, once with HSE06 and twice with dielectric-dependent PBE0, 6 runs (128 atoms): 248 to 465 s each on 16 vCPUs (AMD EPYC, Intel Xeon).", "melt and quench of the insulator on the channel with PET-MAD, 10 runs (263 atoms): 758 to 1,492 s each on 16 vCPUs (AMD EPYC, Intel Xeon).", "r²SCAN relaxation of the stack in our DFT code, 10 runs (263 atoms): 304 to 744 s each on 16 vCPUs (AMD EPYC, Intel Xeon)."]}